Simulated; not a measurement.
{"formula": "SrCaRh2Ge2", "space_group": "P4mm", "property": "electric field gradients and quadrupole couplings", "method": {"name": "r²SCAN", "program": "dft", "known_error": "In our tests on 74 crystals, 83 quadrupole couplings of various elements lay typically 10% from the measured ones, and within 25% four times in five, though small ones can be far off."}, "notes": ["The gradients are for atoms at rest. Vzz is the tensor's principal value of largest size. A coupling is the size of eQVzz/h, for the isotope's tabulated quadrupole moment Q (Stone, IAEA, INDC(NDS)-0833, 2021). A site's number counts its element's sites in the structure's order."], "caution": "Some of these results are doubtful; see the notes after them.", "values": {"sites": {"Sr": {"Vzz_1e21_V_per_m2": -3.65, "asymmetry": 0.0, "isotope": "87Sr", "quadrupole_coupling_size_MHz": 26.9, "highest_NQR_line_MHz": 4.49}, "Ca": {"Vzz_1e21_V_per_m2": 0.02}, "Rh": {"Vzz_1e21_V_per_m2": 0.8, "asymmetry": 0.62}, "Ge1": {"Vzz_1e21_V_per_m2": -1.2, "asymmetry": 0.0, "isotope": "73Ge", "quadrupole_coupling_size_MHz": 5.68, "highest_NQR_line_MHz": 0.947}, "Ge2": {"Vzz_1e21_V_per_m2": -0.16, "asymmetry": 0.0, "isotope": "73Ge", "quadrupole_coupling_size_MHz": 0.758, "highest_NQR_line_MHz": 0.126}}}, "structure": {"cell": {"a": 4.197, "c": 7.43}, "sites": [["Sr", "1a", 0, 0, 0], ["Ca", "1b", 0.5, 0.5, 0.3627], ["Rh", "2c", 0.5, 0, 0.6612], ["Ge", "1a", 0, 0, 0.4775], ["Ge", "1b", 0.5, 0.5, 0.8415]], "relaxed_in": "r²SCAN", "starting_structure": "a calculated one from the Open Quantum Materials Database"}, "ground_state": {"method": "r²SCAN", "program": "dft", "energy_above_hull_meV_per_atom": 26, "magnetic_order": "none"}, "notes_on_the_results": {"notes": ["At Sr, Rh, Ge1 and Ge2, a coarser mesh of k-points may change the gradient by up to a quarter, or by 0.04 × 10²¹ V/m² where it is small.", "At Ca the asymmetry comes out as 0.00, with Vzz along c, and 43Ca's coupling and highest NQR line as 0.024 and 0.005 MHz. Only Vzz is given as a value, and it shows only that the gradient is near zero, since in a metal so small a one may be mostly the k-mesh's noise."]}, "run_times": {"this_property": ["r²SCAN single point with electric field gradients (6 atoms, 3,072 k-points): 21 s on 16 vCPUs (AMD EPYC).", "r²SCAN single point with electric field gradients (6 atoms, 1,440 k-points): 35 s on 4 vCPUs (AMD EPYC).", "Together these used 7.9 vCPU-minutes."]}}